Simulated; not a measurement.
{"formula": "CdS0.9Te0.1", "space_group": "P6_3mc", "property": "random alloy", "of": {"alloy": "CdS1-xTex", "x": 0.1}, "method": {"name": "r²SCAN+rVV10 on a special quasirandom cell of 80 atoms, at 0 K and without the entropy of mixing; the gap is HSE06's without spin–orbit coupling, self-consistent on one k-point, plus what a dense mesh adds in the end members, and with degenerate band edges averaged", "program": "The DFT code, and icet 4.0 for the arrangement", "known_error": "In our tests on 14 alloys of tetrahedral semiconductors, the gap (with spin–orbit coupling, where that was calculated) was on average 0.2 eV narrower than the measured one (mostly at low temperature); and six alloys' interaction parameters lay on average 0.03 eV from those fitted to phase diagrams, usually above."}, "notes": ["The cell holds only 4 Te atoms, so it is a rough stand-in for a random alloy, above all for the bowing.", "The distances are means over each shared site's 4 nearest atoms.", "The formation energy is relative to hcp Cd, orthorhombic S₈ and trigonal Te.", "Our list of phases has no other structure of this formula, so none was compared."], "structure": {"cell": {"a": 4.187, "c": 6.812}, "sites": [["Cd", "2b", "1/3", "2/3", 0], [{"S": 0.9, "Te": 0.1}, "2b", "1/3", "2/3", 0.3767]], "relaxed_in": "r²SCAN+rVV10", "starting_structure": "one between the relaxed CdS and CdTe, both begun in the structure of CdS, which is a measured one from the Crystallography Open Database"}, "values": {"band_gap_eV": 1.98, "band_gap_with_spin_orbit_eV": 1.87, "gap_type": "direct", "valence_top_at": "Γ", "conduction_bottom_at": "Γ", "bowing_at_this_x_eV": 2.14, "bowing_with_spin_orbit_eV": 3.05, "end_members_gaps_in_this_structure_eV": {"CdS": 2.23, "CdTe": 1.61}, "mixing_energy_meV_per_atom": 10.6, "interaction_parameter_eV_per_shared_site": 0.237, "formation_energy_eV_per_atom": -0.748, "density_g_per_cm3": 4.95, "volume_Å3_per_atom": 25.86, "volume_above_vegards_law_percent": -0.2, "mean_nearest_neighbour_distances_Å": {"Cd–S": 2.54, "Cd–Te": 2.78}}, "ground_state": {"method": "r²SCAN+rVV10", "program": "dft", "energy_above_hull_meV_per_atom": 11}, "notes_on_the_results": {"notes": ["The gap with spin–orbit coupling is HSE06's, less the 0.11 eV that the coupling takes from r²SCAN+rVV10's gap in this cell.", "The structure is the supercell's average, in CdS's symmetry, and the atoms lie up to 0.33 Å from its sites. A learned potential took the relaxation's first steps, and DFT finished it."]}, "run_times": {"this_property": ["r²SCAN+rVV10 single point, 6 runs (4 atoms): from 6 s (486 k-points) to 28 s (160 k-points) on 4 vCPUs, summing to 85 s.", "r²SCAN+rVV10 relaxation, 2 runs (4 atoms): 16 s (144 k-points, 4 steps) and 30 s (75 k-points, 7 steps) on 4 vCPUs.", "r²SCAN+rVV10 relaxation (80 atoms, 2×2×2 k-mesh, 4 steps): 8.4 min on 16 vCPUs (AMD EPYC).", "r²SCAN+rVV10 single point with band energies, 6 runs (4 atoms): from 5 s (75 k-points, bands at 3 k-points) to 15 s (20 k-points, bands at 1 k-point) on 4 vCPUs, summing to 57 s.", "r²SCAN+rVV10 single point with band energies (80 atoms, 1 k-point, bands at 1 k-point): 1.8 min on 16 vCPUs (AMD EPYC).", "The learned potential PET-MAD, first guess at the structure, which DFT may not use (4 atoms): 12 s on 4 vCPUs (AMD EPYC).", "The learned potential PET-MAD, relaxations of the shaken end members, with the choice of their supercell (80 atoms): 43 s on 4 vCPUs (AMD EPYC).", "HSE06 single point with band energies, 4 runs (4 atoms, bands at 1 k-point): from 11 s to 29 s (both of those: 20 k-points) on 16 vCPUs (AMD EPYC), summing to 68 s.", "icet and the learned potential PET-MAD, search for a special quasirandom structure, and its relaxation to start DFT from (80 atoms): 38 s on 4 vCPUs (AMD EPYC).", "r²SCAN+rVV10+SOC single point with band energies, 2 runs (4 atoms, 20 k-points, bands at 1 k-point): 28 to 46 s each on 4 vCPUs (Intel Xeon).", "r²SCAN+rVV10+SOC single point with band energies (80 atoms, 1 k-point, bands at 1 k-point): 32 min on 16 vCPUs (AMD EPYC).", "HSE06 single point with unfolded bands (80 atoms, 1 k-point, bands at 1 k-point): 15 min on 32 vCPUs (AMD EPYC).", "Together these used 20 vCPU-hours.", "Its runs, timed or not, include those on its pure end members."]}}